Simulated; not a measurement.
{"formula": "WMo2Te6", "space_group": "P3m1", "property": "piezoelectric response", "method": {"name": "r²SCAN+rVV10, from the Berry phases and stresses of strained cells, the Born charges and the vibrations at Γ, at 0 K, with the response to a field in r²SCAN", "program": "dft", "known_error": "In our tests of r²SCAN on three crystals like wurtzite, d₃₃ was 2 to 20% from the measured one, and a soft crystal's coefficients, or those whose electrons' and atoms' parts largely cancel, can be much further off."}, "notes": ["The coefficients are the independent ones of one domain, in Voigt's notation, with x along a and y in the plane of a and b. e is for a held strain, and d for a free crystal. Both change sign in the inverted crystal.", "The values leave out spin–orbit coupling.", "The remaining notes are on the crystal's structure and ground state.", "Without spin–orbit coupling, a narrow gap in r²SCAN+rVV10 of a compound of Sb, Te, Hg or Tl can be too wide as well as too narrow.", "With spin–orbit coupling a gap in r²SCAN+rVV10 is usually too narrow, so it needn't be nearer the real one than the gap without."], "caution": "Some of these results are doubtful; see the notes after them.", "structure": {"cell": {"a": 3.54, "c": 22.029}, "sites": [["W", "1a", 0, 0, 0], ["Mo", "1a", 0, 0, 0.3557], ["Mo", "1b", "1/3", "2/3", 0.6777], ["Te", "1a", 0, 0, 0.5962], ["Te", "1a", 0, 0, 0.7592], ["Te", "1b", "1/3", "2/3", 0.0816], ["Te", "1b", "1/3", "2/3", 0.2743], ["Te", "1b", "1/3", "2/3", 0.4372], ["Te", "1b", "1/3", "2/3", 0.9183]], "relaxed_in": "r²SCAN+rVV10", "starting_structure": "a calculated one from the Alexandria database"}, "values": {"largest_longitudinal_e_C_per_m2": null, "largest_longitudinal_d_pC_per_N": null, "largest_shear_d_pC_per_N": null, "size_of_hydrostatic_d_pC_per_N": null, "largest_longitudinal_g_mV_m_per_N": null, "largest_thickness_coupling_k2_percent": null, "largest_shear_thickness_coupling_k2_percent": null, "largest_clamped_film_e31f_C_per_m2": null, "largest_harvesting_figure_GPa": null, "e_C_per_m2": null, "d_pC_per_N": null}, "ground_state": {"method": "r²SCAN+rVV10", "program": "dft", "energy_above_hull_meV_per_atom": 22, "magnetic_order": "none"}, "notes_on_the_results": {"notes": ["No reliable coefficients were found. With the atoms free, the lowest eigenvalue of the elastic constants, which counts a shear's constant twice, is −119.9 GPa, and still −11.4 GPa with the vibrations and strains stiffened by their likely error, so in this method the structure is mechanically unstable. The lowest eigenvalue belongs to the strain ε₄, with x along a and y in the plane of a and b. What the strained cells gave in r²SCAN+rVV10 follows. Those numbers are for a cell that is held in this shape, and don't count as results. Elastic constants, with the atoms free and no field: C₁₁ = 128, C₁₂ = 28.6, C₁₃ = 8.6, C₃₃ = 37.6, C₄₄ = −60.0 and C₁₄ = 0.0 GPa. Piezoelectric stress coefficients, with x along a and y in the plane of a and b: e₁₅ = −0.01, e₂₂ = −0.14, e₃₁ = 0.00 and e₃₃ = 0.00 C/m².", "The lowest vibration at Γ, at 6 cm⁻¹, is too near zero to tell whether the crystal would distort."]}, "run_times": {"this_property": ["r²SCAN+rVV10 finite-difference Γ-point phonons with their ground state (9 atoms, 144 k-points): 71 s on 16 vCPUs (AMD EPYC).", "r²SCAN DFPT permittivity and Born charges with their ground state (9 atoms, 144 k-points, further k-points of its own for the field's response): 34 s on 16 vCPUs (AMD EPYC).", "r²SCAN+rVV10 single point with Berry-phase polarisation (9 atoms, 200 k-points): 2.0 min on 4 vCPUs (Intel Xeon).", "r²SCAN+rVV10 single point with Berry-phase polarisation, 4 runs (9 atoms, 200 k-points): 45 to 74 s each on 16 vCPUs, summing to 3.6 min.", "Together these used 94 vCPU-minutes."]}}